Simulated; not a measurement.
{"formula": "LaSb", "space_group": "Fm-3m", "property": "relaxed structure and ground state", "method": {"name": "BEEF-vdW", "program": "VASP 6.6.1", "in_general": "The crystal is relaxed with density functional theory in VASP, a plane-wave PAW code, using BEEF-vdW, a nonlocal van der Waals functional that was trained on molecules, solids and surfaces, with spin. DFT starts from a learned potential's guess (PET-MAD or PET-OMat) where that lies near the starting structure, and from the starting structure too where the guess goes far. A few collinear magnetic orders are tried wherever a moment survives, and the relaxation keeps the starting symmetry unless such an order lowers it. All this is at 0 K, for perfectly ordered crystals, without zero-point energy, spin–orbit coupling or a Hubbard U. VASP gives the energies, forces and stresses, and our own optimiser moves the atoms and the cell, with the stress corrected for the finite cutoff."}, "structure": {"cell": {"a": 6.587}, "sites": [["La", "4a", 0, 0, 0], ["Sb", "4b", 0.5, 0.5, 0.5]], "relaxed_in": "BEEF-vdW", "starting_structure": "a measured one from the Crystallography Open Database", "before_relaxation": {"space_group": "Fm-3m", "cell": {"a": 6.49}, "sites": [["La", "4a", 0, 0, 0], ["Sb", "4b", 0.5, 0.5, 0.5]]}}, "values": {"volume_Å3_per_atom": 35.73, "density_g_per_cm3": 6.06, "formation_energy_eV_per_atom": -1.259, "band_gap_eV": 0.0, "magnetic_order": "none"}, "measured": ["Measured at an unlisted temperature: a = 6.490 Å (Abdusalyamova et al., Journal of the Less-Common Metals 166, 221, 1990; COD 1537613). The relaxed volume is 4.5% larger."], "notes_on_the_results": {"notes": ["Relaxed LaSb: space group Fm-3m, 2 atoms in the primitive cell, 35.73 Å³ per atom, 6.06 g/cm³", "Neighbours: La has 6 Sb at 3.29 Å [octahedron]. Sb has 6 La at 3.29 Å [octahedron].", "Formation energy: −1.259 eV per atom, from double hcp La (space group P6_3/mmc) and rhombohedral Sb (space group R-3m).", "Magnetism: no moments. No lower state came from starting with parallel spins.", "Band gap (BEEF-vdW): none, as the valence and conduction bands overlap, by at least 0.17 eV. The density of states at the Fermi level, averaged over about 0.1 eV, is 0.08 per eV per atom."]}, "run_times": {"this_calculation": ["VASP, BEEF-vdW single point, 3 runs (2 atoms, light settings): from 18 s (4×4×4 k-mesh, spin-polarised) to 29 s (8×8×8 k-mesh) on 16 vCPUs, summing to 76 s.", "The learned potential PET-OMat, finite-difference Hessian to precondition DFT's relaxation, 2 runs (2 atoms): 8 to 9 s each on 4 vCPUs (Intel Xeon).", "VASP, BEEF-vdW relaxation, 2 runs (2 atoms, 3 steps): 54 s (9×9×9 k-mesh) and 1.7 min (12×12×12 k-mesh) on 16 vCPUs.", "VASP, BEEF-vdW single point with band energies (2 atoms, 9×9×9 k-mesh, bands at 268 k-points): 58 s on 16 vCPUs (AMD EPYC).", "Together these used 78 vCPU-minutes."]}}